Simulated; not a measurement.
{"formula": "AgZn2GaO4", "space_group": "I-42m", "property": "point defect", "of": {"defect": "Ag on Zn's site"}, "method": {"name": "HSE06 supercell at one k-point, with the atoms held where r²SCAN left them after a search in PBEsol, and corrected for its size", "program": "VASP 6.6.1, with our DFT code for the band gap and the permittivities, and pydefect 0.10.1 for the correction"}, "notes": ["Charges from +1 to −3 were calculated, in a supercell of 64 atoms whose images lie 9.7 Å apart. There, at one mean-value k-point, away from Γ, VASP relaxed 16 defect structures with PBEsol, and then, with r²SCAN, the best at each charge that the defect held. A relaxation stops, often at its first step in the second functional, once it is predicted to gain under 4 meV more in the first or 8 meV in the second, and that gain is counted. One that runs out of steps may have up to 50 meV left. The size correction (after Kumagai and Oba) uses a static permittivity of 9.4 to 10.9 by axis.", "VASP then ran HSE06 on four of the defect's structures and on the perfect cell, with the atoms held. Those are the states that were stable in r²SCAN or might become so, with any other spin that lay lowest in PBEsol but that neither of the two could hold, and the hybrid hasn't tested any other charge. The valence-band top is the perfect cell's highest level, moved by r²SCAN's step from its k-point to the true top, and the gap of 1.6 eV is HSE06's by our DFT code.", "Where Ag has a partly filled d or f shell, its levels are less sure, since its structures and spins come from semilocal functionals, and a hybrid too can misplace such a shell.", "Each charge's spin was chosen at a k-point that splits degenerate levels, and in PBEsol unless another came close there, so a higher one may be the true one. Only the nearest neighbours are listed, so longer bonds may be left out.", "The remaining notes are on the crystal's structure and ground state.", "r²SCAN puts Cu's and Ag's filled d levels too high, so such a compound's gap is typically 0.8 to 1.5 eV too narrow, and can close."], "caution": "Some of these results are doubtful; see the notes after them.", "values": {"host_band_gap_eV": 1.65, "stable_charges": [0, -1], "further_charges_may_be_stable": true, "transition_levels": [{"charges": "0/-1", "above_valence_band_eV": 0.93, "below_conduction_band_eV": 0.72}]}, "structure": {"cell": {"a": 4.84, "c": 8.588}, "sites": [["Ag", "2a", 0, 0, 0], ["Zn", "4d", 0, 0.5, 0.25], ["Ga", "2b", 0, 0, 0.5], ["O", "8i", 0.2091, 0.2091, 0.3637]], "relaxed_in": "r²SCAN", "starting_structure": "a calculated one from the Alexandria database"}, "ground_state": {"method": "r²SCAN", "program": "our DFT code", "energy_above_hull_meV_per_atom": 79, "magnetic_order": "none"}, "notes_on_the_results": {"notes": ["A carrier is widely spread in the hybrid. In so small a cell its exchange with itself and the size correction then make its level too deep, so that isn't settled.", "A charge of +1 isn't counted, since its last carriers are probably the band's own, which only so small a cell holds near the defect.", "As the Fermi level rises through the gap, the defect's charge seems to go from +1 to 0, then −1. (+1/0) isn't settled, and came out 0.13 eV above the valence-band top and 1.51 eV below the conduction-band bottom. (0/−1) lies 0.93 eV above the valence-band top and 0.72 eV below the conduction-band bottom.", "Counting from the valence-band top, the study from r²SCAN's energies, in the same gap, has (0/−1) at 1.27 eV.", "At a charge of −1, it has 4 O at 2.27 to 2.37 Å, where Zn had 4 O at 1.99 Å, and lies 0.3 Å off the site. At a charge of 0, with one unpaired electron and 53% of the atoms' spin on one Ag and one O, it has 4 O at 2.15 to 2.31 Å, where Zn had 4 O at 1.99 Å, and lies 0.3 Å off the site. At a charge of +1, with two unpaired electrons and 66% of the atoms' spin on three Ag and four O, it has 4 O at 2.16 to 2.30 Å, where Zn had 4 O at 1.99 Å, and lies 0.3 Å off the site.", "At a charge of +1 a carrier has a wide orbital, which in so small a cell gains up to 0.16 eV too much by exchange with itself, so it may be bound that much less."], "on_the_method": {"known_error": "This sort of defect wasn't checked systematically, but donors' levels deeper than 0.1 eV were 0.3 eV from measured ones on average, and anion vacancies' 0.5 eV."}}, "run_times": {"this_property": ["Our DFT code, r²SCAN single point (8 atoms, 5×5×5 k-mesh): 4 s on 4 vCPUs (AMD EPYC 9R45).", "Our DFT code, HSE06 single point (8 atoms, 6×6×6 k-mesh): 22 s on 16 vCPUs (AMD EPYC).", "Our DFT code, r²SCAN single point with band energies (8 atoms, 6×6×6 k-mesh, bands at 4 k-points): 7 s on 4 vCPUs (AMD EPYC).", "Our DFT code, r²SCAN DFPT Γ-point phonons, permittivity and Born charges with their ground state (8 atoms, 432 k-points, 12×12×12 k-mesh for the density and further k-points of its own for the field's response): 2.1 min on 16 vCPUs (AMD EPYC).", "pydefect, finite-size charge corrections, 23 runs: 2 to 3 s each on 4 vCPUs, summing to 48 s.", "Its runs, timed or not, include those on the perfect crystal, and the semilocal search for the defect's structures."]}}